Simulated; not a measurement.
{"formula": "Pt5Cu2Ge", "space_group": "Pbam", "property": "relaxed structure and formation energy", "method": {"name": "r²SCAN", "program": "our DFT code", "known_error": "On alloys and other crystals with few anions or none in our tests, it missed measured formation enthalpies by 0.05 eV per atom and volumes by 1.5% on average. Its competing phases and elements may have used any of our builds. Put on one zero, their energies agreed within 0.13 meV per atom in nine of ten, but about one magnetic run in fifty ended in another state."}, "notes": ["A learned potential took the relaxation's first steps, and DFT finished it. No distortion of lower symmetry was looked for, except any that an order of spins or orbitals brings, so the crystal may be unstable against one.", "The values with spin–orbit coupling rest on a further run, with no atom moved. All the others leave it out. In our tests on six compounds, our DFT code and VASP differed by 0.01 eV per atom on average in the coupling's effect on the formation energy.", "The hull is built from a list of measured and predicted phases of these elements, in the same method. Most of those were relaxed by a learned potential and then loosely by DFT, which in a few left the potential's cell as it was.", "In our tests the cohesive energies of 22 transition metals missed by 0.4 eV per atom on average, and a compound carries its elements' errors in proportion.", "The states at the Fermi level are averaged over about 0.1 eV.", "A label such as Pt1 counts that element's sites, in the structure's order.", "The formation energy is relative to fcc Pt, fcc Cu and diamond Ge.", "Our list of phases has no other structure of this formula, so none was compared."], "values": {"formation_energy_eV_per_atom": -0.254, "energy_above_hull_meV_per_atom": 11, "cohesive_energy_eV_per_atom": 5.26, "band_gap_eV": 0.0, "states_at_fermi_level_per_eV_per_atom": 0.65, "unenhanced_sommerfeld_coefficient_mJ_per_K2_per_mol_of_atoms": 1.54, "density_g_per_cm3": 17.07, "volume_Å3_per_atom": 14.29, "magnetic_order": "none", "formation_energy_with_spin_orbit_eV_per_atom": -0.228, "band_gap_with_spin_orbit_eV": 0.0, "states_at_fermi_level_with_spin_orbit_per_eV_per_atom": 0.61, "dimensions_of_bonding": 3, "is_polar": false, "nearest_neighbours_Å": {"Pt–Ge": 2.52, "Pt–Cu": 2.63}, "neighbours": {"Pt1": "4 Cu at 2.68 Å, 2 Ge at 2.70 Å and 6 Pt (2 at 2.78 and 4 at 2.82 Å) [cuboctahedron]", "Pt2": "1 Ge at 2.52 Å, 4 Cu (2 at 2.63 and 2 at 2.74 Å) and 7 Pt at 2.72 to 2.89 Å [cuboctahedron]", "Pt3": "2 Ge at 2.54 Å, 4 Cu at 2.64 to 2.82 Å and 6 Pt (4 at 2.82 and 2 at 2.89 Å)", "Cu": "10 Pt at 2.63 to 2.82 Å and 2 Ge at 3.03 Å [cuboctahedron]", "Ge": "8 Pt (2 at 2.52, 4 at 2.54 and 2 at 2.70 Å) and 4 Cu at 3.03 Å [distorted cuboctahedron]"}, "shortest_distances_of_other_pairs_Å": {"Cu–Cu": 3.54}, "lowest_mixture_of_other_formulas": [{"formula": "PtCu", "space_group": "R-3m", "share_of_atoms": 0.375, "formation_energy_eV_per_atom": -0.184, "structure_is_from": "the Materials Project"}, {"formula": "Pt2Ge", "space_group": "I4/mmm", "share_of_atoms": 0.375, "formation_energy_eV_per_atom": -0.428, "structure_is_by_analogy": true}, {"formula": "Pt3Cu", "space_group": "Cmmm", "share_of_atoms": 0.25, "formation_energy_eV_per_atom": -0.141, "structure_is_from": "Alexandria"}], "energy_above_that_mixture_meV_per_atom": 11}, "structure": {"cell": {"a": 5.409, "b": 10.513, "c": 4.02}, "sites": [["Pt", "2a", 0, 0, 0], ["Pt", "4g", 0.067, 0.2626, 0], ["Pt", "4h", 0.1978, 0.6067, 0.5], ["Cu", "4h", 0.1811, 0.8598, 0.5], ["Ge", "2c", 0, 0.5, 0]], "relaxed_in": "r²SCAN", "before_relaxation": {"source": "a calculated one from the Alexandria database", "space_group": "Pbam", "cell": {"a": 5.495, "b": 10.585, "c": 4.049}, "sites": [["Pt", "2a", 0, 0, 0], ["Pt", "4g", 0.0674, 0.2615, 0], ["Pt", "4h", 0.1988, 0.6077, 0.5], ["Cu", "4h", 0.1828, 0.8608, 0.5], ["Ge", "2c", 0, 0.5, 0]]}}, "notes_on_the_results": {"notes": ["The relaxed crystal is itself among the listed phases, one from Alexandria.", "No lower state came from starting with parallel or opposed spins."]}, "run_times": {"relaxation_and_ground_state": ["The learned potential PET-MAD, first guess at the structure, which DFT may not use (16 atoms): 13 s on 4 vCPUs (AMD EPYC).", "Our DFT code, r²SCAN single point, 2 runs (16 atoms): 30 s (140 k-points, light settings) and 37 s (48 k-points, spin-polarised) on 4 vCPUs (Intel Xeon).", "Our DFT code, r²SCAN single point, 11 runs (16 atoms): from 7 s to 30 s (both of those: 140 k-points, spin-polarised, light settings) on 16 vCPUs, summing to 2.2 min.", "Our DFT code, r²SCAN relaxation (16 atoms, 180 k-points, 6 steps): 11 s on 16 vCPUs (AMD EPYC).", "Our DFT code, r²SCAN single point with band energies (16 atoms, 192 k-points, bands at 198 k-points): 40 s on 16 vCPUs (Intel Xeon).", "Our DFT code, r²SCAN single point with density of states (16 atoms, 108 k-points, 864-point k-mesh for the density of states): 17 s on 16 vCPUs (Intel Xeon).", "Our DFT code, r²SCAN+SOC single point with density of states (16 atoms, 108 k-points, 864-point k-mesh for the density of states): 45 s on 16 vCPUs (AMD EPYC).", "Together these used 70 vCPU-minutes."]}}